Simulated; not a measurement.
{"material": "amorphous AlN", "defect": "interstitial Co", "method": "These results are calculated by density functional theory, in the hybrid HSE06 unless a key names another functional. The film is modelled by 6 periodic cells, with no surface, which were chosen from 12 for a low energy and a wide gap. First the learned potential PET-MAD-S 1.6 quenched them from the melt at about 100 K/ps, with springs to keep hot anions from pairing. r²SCAN then aged each by keeping whichever of over 100 local disturbances lowered it, and r²SCAN+rVV10 relaxed it to zero stress. Plain r²SCAN then relaxed its atoms once more. Each site is a random hollow of a cell. The film only relaxes about the defect, and isn't melted or annealed with it, so an impurity that was there during growth may be bonded otherwise. The search can move the defect by a bond or more, and to another place at each charge. Our plane-wave PAW DFT code relaxed each charge at fixed volume and spin, first in r²SCAN (500 eV) from distorted starts and from the neighbouring charges' structures, and then in HSE06 (450 eV) from the best of those, at the k-point (¼, ¼, ¼), with Γ too for the band edges. Spin–orbit coupling and zero-point motion are left out. Charged cells have Kumagai and Oba's correction, and vertical levels that of Gake et al., both in our own code, with the film's dielectric constants from perturbation theory in r²SCAN, at Γ in one to three of its cells.", "known_error": "In our tests, mostly on vacancies, H and main-group guests in oxides and nitrides, a site's thermodynamic level in HSE06 moved by 0.05 eV in VASP at the same structures (root mean square), by 0.2 in a cell four times as large, and by 0.2 with 60% more starts, which moved a mean of six sites by 0.1. Most hardly moved, and a few by 1 eV or more. Those starts moved HSE06's vertical levels by 0.4 eV, and formation energies in both HSE06 and r²SCAN by 0.2, apart from two sites in Si₃N₄. Where we compared them, HSE06's gaps of such cells lay from about 1.5 eV under measured ones (SiO₂ and AlN) to about 1 over (Nb₂O₅), so whether a level near an edge is in a real film's gap isn't settled.", "check_against_measurements": "We found no measured level of an identified defect in an amorphous nitride. In HSE06, eleven vertical levels in amorphous oxides were 0.9 eV from measured absorption, photoemission and detrapping energies (root mean square), which misses our bar of 0.6, though an absorption also has the attraction that these leave out. The error in a change was 1.2 eV, against 2.1 for predicting none. HSE06's thermodynamic levels in two silicate glasses failed against redox potentials in melts: under 80% of pairs were in order, and changes were worse than predicting none. A melt compensates each charge and these cells don't, and the errors follow the defect's charge, by about 1 eV for each unit.", "definitions": "A level is the Fermi level at which two relaxed charges are equal in energy, whatever barrier lies between them. A vertical level keeps the atoms of its first charge, and has no attraction between electron and hole. Each method's edges are its own highest filled and lowest empty levels of the same cell with nothing added. They can be tail states, and they and the film's own traps can lie on the miscoordinated atoms that a fast quench leaves. U is the level at which a charge gains an electron less that at which it loses one. It is given only at sites where every carrier is on or beside the defect, and the spin on the Co changes in both steps with no bond between anions made or broken, so its mean needn't be the difference of the mean levels. A carrier counts as spread if under about half of it lies in a sphere of 15 atoms' volume. So small a cell can't hold a shallow, hydrogen-like state. A state with no unpaired electron is spin-restricted. Each method has its own state of each charge, which is the lowest that it found, except that one with a spread carrier has to be 0.7 eV lower to count, and one with a carrier trapped elsewhere 0.5 eV. Charges that weren't tried can be lower, as the film itself can trap further carriers. A bond is any contact within 0.45 Å of the covalent radii's sum that no third atom bridges at over 80°. Formation energies have the Fermi level at the method's own valence edge, and exchange atoms with fcc Co. They leave out what the glass itself gained, where undoing the defect shows a gain. If the Co held all the change, its formal valence would be the charge. An atom's spin or share is that in its Voronoi cell.", "charges_tried": ["+3", "+2", "+1", "0"], "charges_left_out_as_too_large_for_the_cell": ["+4"], "site": "6 of 6", "place_angstrom": [7.07, 7.71, 1.56], "the_host_cells_atoms_by_number_of_bonds_in_r2scan": {"Al": {"4": 51, "5": 3}, "N": {"3": 1, "4": 49, "5": 4}}, "structure_before_relaxing_made_from_the_r2scan_host": {"lattice_angstrom": [[10.345, -0.01, -0.03], [-0.01, 10.449, 0.136], [-0.03, 0.136, 10.866]], "positions_angstrom": {"Al1": [2.64, 5.75, 8.43], "Al2": [3.62, 6.28, 2.15], "Al3": [2.04, 7.48, 6.22], "Al4": [5.3, 8.12, 1.53], "Al5": [7.94, 7.96, 10.66], "Al6": [5.84, 3.14, 5.08], "Al7": [6.92, 2.48, 2.46], "Al8": [7.65, 4.36, 9.12], "Al9": [6.53, 1.86, 7.75], "Al10": [9.34, 6.82, 5.36], "Al11": [10.36, 9.59, 3.05], "Al12": [4.44, 0.67, 1.73], "Al13": [5.62, 0.11, 3.79], "Al14": [2.45, 4.37, 10.92], "Al15": [2.85, 9.92, 7.93], "Al16": [1.67, 7.42, 3.79], "Al17": [7.8, 7.5, 7.73], "Al18": [8.33, 1.03, 4.96], "Al19": [0.64, 2.03, 5.98], "Al20": [1.8, 2.66, 8.92], "Al21": [5.23, 5.73, 10.55], "Al22": [6.14, 2.59, 10.86], "Al23": [9.36, 6.73, 2.47], "Al24": [0.4, 8.05, 8.86], "Al25": [0.54, 1.56, 3.34], "Al26": [3.15, 2.39, 3.88], "Al27": [5.68, 9.65, 6.61], "Al28": [4.69, 4.04, 8.49], "Al29": [10.06, 10.11, 10.99], "Al30": [8.53, 9.84, 7.49], "Al31": [0.27, 9.4, 5.95], "Al32": [2.78, 9.32, 10.89], "Al33": [9.11, 4.09, 4.35], "Al34": [3.48, 5.15, 5.01], "Al35": [10.17, 5.59, 10.41], "Al36": [7.68, 0.61, 10.3], "Al37": [5.56, 6.44, 7.21], "Al38": [9.65, 2.34, 0.02], "Al39": [3.6, 1.76, 6.74], "Al40": [4.8, 7.65, 4.52], "Al41": [7.97, 4.5, 6.61], "Al42": [4.19, 0.7, 9.64], "Al43": [6.62, 5.7, 3.8], "Al44": [1.18, 4.6, 2.5], "Al45": [5.08, 8.02, 9.23], "Al46": [2.92, 10.09, 4.82], "Al47": [0.63, 4.9, 7.14], "Al48": [1.4, 7.38, 0.96], "Al49": [4.95, 3.97, 2.18], "Al50": [7.71, 8.61, 4.57], "Al51": [1.81, 1.55, 1.06], "Al52": [8.36, 4.76, 1.29], "Al53": [7.67, 10.29, 2.05], "Al54": [9.46, 1.95, 8.0], "N55": [5.98, 4.13, 9.87], "N56": [0.46, 7.91, 2.46], "N57": [3.27, 7.87, 1.24], "N58": [9.7, 2.33, 4.52], "N59": [6.03, 7.5, 10.78], "N60": [3.22, 0.49, 0.4], "N61": [3.07, 8.22, 4.76], "N62": [5.84, 9.87, 2.08], "N63": [0.7, 6.13, 8.79], "N64": [7.28, 4.28, 4.94], "N65": [0.55, 7.65, 5.19], "N66": [1.05, 10.38, 4.45], "N67": [7.84, 1.72, 0.98], "N68": [8.13, 6.94, 3.87], "N69": [2.37, 2.3, 5.52], "N70": [3.87, 0.68, 3.49], "N71": [0.99, 8.83, 10.5], "N72": [4.44, 6.21, 8.76], "N73": [2.98, 4.07, 9.14], "N74": [9.6, 5.1, 5.93], "N75": [1.31, 5.5, 0.75], "N76": [8.6, 8.37, 6.25], "N77": [0.31, 0.53, 1.61], "N78": [4.03, 4.94, 0.94], "N79": [1.45, 8.81, 7.45], "N80": [6.04, 1.22, 9.56], "N81": [8.82, 8.44, 8.93], "N82": [5.07, 6.1, 5.5], "N83": [7.96, 3.04, 7.82], "N84": [8.89, 6.48, 0.65], "N85": [5.23, 2.29, 1.53], "N86": [1.81, 2.74, 2.59], "N87": [3.94, 10.38, 6.47], "N88": [1.17, 2.86, 10.68], "N89": [6.04, 8.19, 7.69], "N90": [8.58, 10.01, 3.69], "N91": [6.69, 1.64, 4.13], "N92": [2.9, 1.29, 8.42], "N93": [3.86, 9.33, 9.39], "N94": [2.34, 5.64, 6.58], "N95": [5.27, 6.83, 2.89], "N96": [7.3, 5.74, 7.82], "N97": [5.13, 2.9, 6.97], "N98": [8.31, 9.46, 0.56], "N99": [9.69, 4.82, 2.73], "N100": [4.41, 3.75, 4.01], "N101": [9.81, 0.56, 6.61], "N102": [7.1, 0.41, 6.77], "N103": [9.38, 1.06, 9.64], "N104": [6.82, 4.38, 2.23], "N105": [5.96, 9.05, 4.88], "N106": [8.92, 4.17, 10.49], "N107": [0.53, 3.06, 7.61], "N108": [2.39, 5.72, 3.46], "Co109": [7.07, 7.71, 1.56]}}, "gap_in_hse06_ev": 3.47, "gap_in_r2scan_ev": 2.75, "levels": [{"charges": "+3/+2", "above_valence_edge_in_hse06_ev": -0.07, "below_conduction_edge_in_hse06_ev": 3.54, "above_valence_edge_in_r2scan_ev": -0.18, "notes_on_hse06": ["Here it lies below the valence edge, so charge +3 is at best metastable."]}, {"charges": "+2/+1", "above_valence_edge_in_hse06_ev": 1.63, "below_conduction_edge_in_hse06_ev": 1.84, "above_valence_edge_in_r2scan_ev": 0.91}, {"charges": "+1/0", "above_valence_edge_in_hse06_ev": 2.87, "below_conduction_edge_in_hse06_ev": 0.6, "above_valence_edge_in_r2scan_ev": 2.12}], "vertical_levels": [{"from_charge": "+3", "to_charge": "+2", "above_valence_edge_in_hse06_ev": 0.83, "below_conduction_edge_in_hse06_ev": 2.64}, {"from_charge": "+2", "to_charge": "+1", "above_valence_edge_in_hse06_ev": 2.62, "below_conduction_edge_in_hse06_ev": 0.84}, {"from_charge": "+1", "to_charge": "+2", "above_valence_edge_in_hse06_ev": 0.42, "below_conduction_edge_in_hse06_ev": 3.05}, {"from_charge": "0", "to_charge": "+1", "above_valence_edge_in_hse06_ev": 1.4, "below_conduction_edge_in_hse06_ev": 2.07}], "u_by_charge_in_hse06_ev": {"+2": 1.7, "+1": 1.24}, "states_in_hse06": [{"charge": "+3", "unpaired_electrons": 2, "carriers": "on or beside the defect", "formation_energy_in_r2scan_ev": 0.21, "correction_included_in_hse06_ev": 2.16, "bonds_of_the_added_Co": "N at 1.84, N at 1.92, N at 1.93, N at 1.98 Å", "atoms_with_most_spin": [{"atom": "Co109", "spin": 1.82}], "other_minima": [{"uncorrected_energy_over_this_in_hse06_ev": 0.32, "unpaired_electrons": 4}], "unpaired_electrons_tried_in_either_method": [0, 2, 4], "starts": {"HSE06": 2, "r²SCAN": 20}, "largest_force_ev_per_angstrom": 0.046, "relaxed_positions_of_atoms_that_moved_over_0.15_angstrom": {"Al4": [5.05, 8.34, 1.51], "Al21": [5.13, 5.69, 10.41], "Al23": [9.28, 6.71, 2.65], "Al28": [4.74, 3.86, 8.46], "Al35": [10.59, 4.91, 10.17], "Al38": [9.57, 2.23, 0.12], "Al43": [6.6, 5.69, 4.2], "Al52": [8.52, 4.68, 1.34], "N63": [0.8, 6.0, 8.74], "N68": [8.07, 6.9, 4.05], "N77": [0.23, 0.64, 1.52], "N84": [8.35, 6.52, 1.0], "N88": [1.11, 3.03, 10.62], "Co109": [6.61, 6.31, 1.57]}}, {"charge": "+2", "unpaired_electrons": 3, "carriers": "on or beside the defect", "lowest_of_the_charges_tried_at_fermi_levels": "below 1.63 eV", "formation_energy_in_r2scan_ev": 0.03, "correction_included_in_hse06_ev": 1.08, "bonds_of_the_added_Co": "N at 1.96, N at 1.97, N at 2.03, N at 2.09, Al at 2.60 Å", "atoms_with_most_spin": [{"atom": "Co109", "spin": 2.55}, {"atom": "N84", "spin": 0.11, "from_the_added_atom_angstrom": 2.0, "bonds": "Al at 1.83, Al at 1.86, Al at 1.87, Co at 1.96 Å"}], "other_minima": [{"uncorrected_energy_over_this_in_hse06_ev": 0.41, "unpaired_electrons": 1}], "unpaired_electrons_tried_in_either_method": [1, 3], "starts": {"HSE06": 2, "r²SCAN": 12}, "largest_force_ev_per_angstrom": 0.015, "relaxed_positions_of_atoms_that_moved_over_0.15_angstrom": {"Al4": [5.08, 8.31, 1.49], "Al14": [2.6, 4.37, 10.97], "Al23": [9.3, 6.72, 2.62], "Al35": [10.58, 4.92, 10.21], "Al38": [9.57, 2.21, 0.13], "Al43": [6.59, 5.68, 4.17], "Al52": [8.52, 4.71, 1.35], "N63": [0.79, 5.99, 8.75], "N68": [8.08, 6.9, 4.04], "N77": [0.23, 0.64, 1.53], "N84": [8.5, 6.53, 0.96], "N88": [1.11, 3.02, 10.63], "Co109": [6.65, 6.31, 1.6]}}, {"charge": "+1", "unpaired_electrons": 2, "carriers": "on or beside the defect", "lowest_of_the_charges_tried_at_fermi_levels": "above 1.63 eV and below 2.87 eV", "formation_energy_in_r2scan_ev": 0.94, "correction_included_in_hse06_ev": 0.39, "bonds_of_the_added_Co": "N at 2.04, N at 2.06, N at 2.14, N at 2.21, Al at 2.47 Å", "atoms_with_most_spin": [{"atom": "Co109", "spin": 1.87}], "unpaired_electrons_tried_in_either_method": [0, 2, 4], "starts": {"HSE06": 1, "r²SCAN": 14}, "largest_force_ev_per_angstrom": 0.049, "relaxed_positions_of_atoms_that_moved_over_0.15_angstrom": {"Al4": [5.16, 8.25, 1.52], "Al43": [6.55, 5.69, 4.04], "Al52": [8.45, 4.64, 1.32], "Co109": [6.76, 6.28, 1.44]}}, {"charge": "0", "unpaired_electrons": 1, "carriers": "on or beside the defect", "lowest_of_the_charges_tried_at_fermi_levels": "above 2.87 eV", "formation_energy_in_r2scan_ev": 3.06, "bonds_of_the_added_Co": "N at 2.09, N at 2.21, N at 2.25, N at 2.37, Al at 2.60, Al at 2.61 Å", "atoms_with_most_spin": [{"atom": "Co109", "spin": 1.5}, {"atom": "Al53", "spin": -0.24, "from_the_added_atom_angstrom": 2.6, "bonds": "N at 1.80, N at 1.86, N at 1.93, Co at 2.60 Å"}], "other_minima": [{"uncorrected_energy_over_this_in_hse06_ev": 0.1, "unpaired_electrons": 1}, {"uncorrected_energy_over_this_in_hse06_ev": 0.24, "unpaired_electrons": 3, "carriers": "some trapped elsewhere in the film"}], "unpaired_electrons_tried_in_either_method": [1, 3], "starts": {"HSE06": 3, "r²SCAN": 14}, "largest_force_ev_per_angstrom": 0.017, "relaxed_positions_of_atoms_that_moved_over_0.15_angstrom": {"Al4": [5.14, 8.19, 1.5], "Al36": [7.7, 0.75, 10.46], "Al38": [9.63, 2.47, -0.08], "Al43": [6.52, 5.59, 4.03], "Al53": [7.53, 9.41, 2.14], "N67": [7.9, 2.07, 0.82], "N68": [8.09, 6.84, 3.99], "N106": [8.96, 4.31, 10.4], "Co109": [7.1, 6.86, 1.97]}}]}